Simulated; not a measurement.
{"formula": "Sr2Au9Al3", "space_group": "C2/c", "property": "relaxed structure and formation energy", "method": {"name": "r²SCAN", "program": "dft", "known_error": "On alloys and other crystals with few anions or none in our tests, it missed measured formation enthalpies by 0.05 eV per atom and volumes by 1.5% on average. Its competing phases and elements may have used any of our builds. Put on one zero, their energies agreed within 0.13 meV per atom in nine of ten, but about one magnetic run in fifty ended in another state."}, "notes": ["A learned potential took the relaxation's first steps, and DFT finished it. No distortion of lower symmetry was looked for, except any that an order of spins or orbitals brings, so the crystal may be unstable against one.", "The values with spin–orbit coupling rest on a further run, with no atom moved. All the others leave it out.", "The hull is built from a list of measured and predicted phases of these elements, in the same method. Most of those were relaxed by a learned potential and then loosely by DFT, which in a few left the potential's cell as it was.", "In our tests the cohesive energies of 22 transition metals missed by 0.4 eV per atom on average, and a compound carries its elements' errors in proportion.", "The states at the Fermi level are averaged over about 0.1 eV.", "A label such as Au1 counts that element's sites, in the structure's order.", "The formation energy is relative to fcc Sr (ferromagnetic in r²SCAN, unlike the real metal; the moments lower that metal by about 8 meV per Sr atom), fcc Au and fcc Al.", "Our list of phases has no other structure of this formula, so none was compared."], "values": {"formation_energy_eV_per_atom": -0.572, "energy_above_hull_meV_per_atom": 2, "cohesive_energy_eV_per_atom": 3.8, "band_gap_eV": 0.0, "states_at_fermi_level_per_eV_per_atom": 0.34, "unenhanced_sommerfeld_coefficient_mJ_per_K2_per_mol_of_atoms": 0.8, "density_g_per_cm3": 12.25, "volume_Å3_per_atom": 19.65, "magnetic_order": "none", "formation_energy_with_spin_orbit_eV_per_atom": -0.578, "band_gap_with_spin_orbit_eV": 0.0, "states_at_fermi_level_with_spin_orbit_per_eV_per_atom": 0.33, "dimensions_of_bonding": 3, "is_polar": false, "nearest_neighbours_Å": {"Au–Al": 2.65, "Sr–Au": 3.12}, "neighbours": {"Sr": "11 Au at 3.12 to 3.33 Å", "Au1 and Au4": "2 Al at 2.70 to 2.74 Å, 6 Au at 2.91 to 3.02 Å and 2 Sr at 3.18 to 3.19 Å", "Au2 and Au5": "3 Al at 2.65 to 2.70 Å, 5 Au at 2.88 to 3.02 Å and 3 Sr at 3.12 to 3.33 Å", "Au3": "3 Al (2 at 2.77 and 1 at 2.80 Å), 5 Au at 2.88 to 2.92 Å and 2 Sr at 3.23 and 3.24 Å", "Al1 and Al2": "8 Au at 2.65 to 2.80 Å"}, "shortest_distances_of_other_pairs_Å": {"Sr–Al": 3.6}, "lowest_mixture_of_other_formulas": [{"formula": "Sr2Au6Al3", "space_group": "R-3c", "share_of_atoms": 0.531, "formation_energy_eV_per_atom": -0.702, "structure_is_by_analogy": true}, {"formula": "SrAu5", "space_group": "P6/mmm", "share_of_atoms": 0.278, "formation_energy_eV_per_atom": -0.482, "structure_is_from": "the Materials Project"}, {"formula": "Au7Al4", "space_group": "P2_1/m", "share_of_atoms": 0.191, "formation_energy_eV_per_atom": -0.349, "structure_is_from": "our own calculations"}], "energy_above_that_mixture_meV_per_atom": 2}, "structure": {"cell": {"a": 13.717, "b": 7.895, "c": 11.116, "beta": 113.92}, "sites": [["Sr", "8f", 0.1676, 0.0824, 0.2493], ["Au", "4e", 0, 0.3608, 0.25], ["Au", "8f", 0.0644, 0.0911, 0.941], ["Au", "8f", 0.1028, 0.4185, 0.0689], ["Au", "8f", 0.1071, 0.3078, 0.7464], ["Au", "8f", 0.2265, 0.4217, 0.4438], ["Al", "4c", 0.25, 0.25, 0], ["Al", "8f", 0.0861, 0.2393, 0.4983]], "relaxed_in": "r²SCAN", "before_relaxation": {"source": "a calculated one from the Alexandria database", "space_group": "C2/c", "cell": {"a": 13.844, "b": 7.968, "c": 11.237, "beta": 114.29}, "sites": [["Sr", "8f", 0.1673, 0.0823, 0.2491], ["Au", "4e", 0, 0.3603, 0.25], ["Au", "8f", 0.0638, 0.0895, 0.9394], ["Au", "8f", 0.1031, 0.4178, 0.0665], ["Au", "8f", 0.1076, 0.3085, 0.7459], ["Au", "8f", 0.2268, 0.4207, 0.4418], ["Al", "4c", 0.25, 0.25, 0], ["Al", "8f", 0.0855, 0.2407, 0.4977]]}}, "notes_on_the_results": {"notes": ["The relaxed crystal is itself among the listed phases, one from Alexandria.", "No lower state came from starting with parallel spins."]}, "run_times": {"relaxation_and_ground_state": ["The learned potential PET-MAD, first guess at the structure, which DFT may not use (28 atoms): 13 s on 4 vCPUs (AMD EPYC).", "r²SCAN single point, 5 runs (28 atoms): from 13 s to 36 s (both of those: 72 k-points, spin-polarised, light settings) on 16 vCPUs, summing to 1.8 min.", "r²SCAN relaxation, 2 runs (28 atoms): 55 s (72 k-points, 5 steps) and 59 s (192 k-points, 3 steps) on 16 vCPUs (Intel Xeon).", "r²SCAN single point with band energies (28 atoms, 100 k-points, bands at 136 k-points): 2.1 min on 16 vCPUs (Intel Xeon).", "r²SCAN single point with density of states (28 atoms, 45 k-points, 360-point k-mesh for the density of states): 63 s on 16 vCPUs (Intel Xeon).", "r²SCAN+SOC single point with density of states (28 atoms, 45 k-points, 360-point k-mesh for the density of states): 3.5 min on 16 vCPUs (Intel Xeon).", "Together these used 2.8 vCPU-hours."]}}